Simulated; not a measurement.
{"formula": "Sc4ZnGaO", "space_group": "Cmcm", "property": "electric field gradients and quadrupole couplings", "method": {"name": "r²SCAN", "program": "dft", "known_error": "In our tests on 74 crystals, 83 quadrupole couplings of various elements lay typically 10% from the measured ones, and within 25% four times in five, though small ones can be far off."}, "notes": ["The gradients are for atoms at rest. Vzz is the tensor's principal value of largest size. A coupling is the size of eQVzz/h, for the isotope's tabulated quadrupole moment Q (Stone, IAEA, INDC(NDS)-0833, 2021). A site's number counts its element's sites in the structure's order."], "caution": "Some of these results are doubtful; see the notes after them.", "values": {"sites": {"Sc1": {"Vzz_1e21_V_per_m2": 1.5, "asymmetry": 0.29, "isotope": "45Sc", "quadrupole_coupling_size_MHz": 7.98, "highest_NQR_line_MHz": 1.7}, "Sc2": {"Vzz_1e21_V_per_m2": 0.53, "asymmetry": 0.87, "isotope": "45Sc", "quadrupole_coupling_size_MHz": 2.82, "highest_NQR_line_MHz": 0.556}, "Sc3": {"Vzz_1e21_V_per_m2": -3.34, "asymmetry": 0.58, "isotope": "45Sc", "quadrupole_coupling_size_MHz": 17.8, "highest_NQR_line_MHz": 3.68}, "Zn": {"Vzz_1e21_V_per_m2": 3.19, "asymmetry": 0.09, "isotope": "67Zn", "quadrupole_coupling_size_MHz": 9.41, "highest_NQR_line_MHz": 2.82}, "Ga": {"Vzz_1e21_V_per_m2": -0.88, "asymmetry": 0.17, "Vzz_axis": "along b (towards a neighbouring Sc)", "isotope": "69Ga", "quadrupole_coupling_size_MHz": 3.64, "highest_NQR_line_MHz": 1.83}, "O": {"Vzz_1e21_V_per_m2": 3.85, "asymmetry": 0.0, "isotope": "17O", "quadrupole_coupling_size_MHz": 2.38, "highest_NQR_line_MHz": 0.714}}}, "structure": {"cell": {"a": 5.993, "b": 14.26, "c": 5.991}, "sites": [["Sc", "4c", 0, 0.077, 0.25], ["Sc", "4c", 0, 0.4203, 0.25], ["Sc", "8d", 0.25, 0.25, 0], ["Zn", "4c", 0, 0.883, 0.25], ["Ga", "4c", 0, 0.6152, 0.25], ["O", "4c", 0, 0.2499, 0.25]], "relaxed_in": "r²SCAN", "starting_structure": "a calculated one from the Alexandria database"}, "ground_state": {"method": "r²SCAN", "program": "dft", "energy_above_hull_meV_per_atom": 95, "magnetic_order": "none"}, "notes_on_the_results": {"notes": ["By Löwdin's projections, Ga's p orbital along the axis of Vzz holds 1.03 electrons, and the two across it 1.04 each on average. These counts move charge from anions to cations, so they compare only between sites with like neighbours, and to about 0.03 electron. In our tests an imbalance of under 0.2 electron followed the gradient poorly.", "At Sc1, Sc2, Sc3, Zn and O, a coarser mesh of k-points may change the gradient by up to a quarter, or by 0.04 × 10²¹ V/m² where it is small.", "Where the asymmetry is near 1, Vzz's sign and axis say little."]}, "run_times": {"this_property": ["r²SCAN single point with electric field gradients, 2 runs (14 atoms): 19 s (420 k-points) and 23 s (864 k-points) on 16 vCPUs (Intel Xeon).", "r²SCAN single point (14 atoms, 420 k-points): 28 s on 16 vCPUs (Intel Xeon).", "Together these used 19 vCPU-minutes."]}}